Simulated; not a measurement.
{"formula": "Sc4GeTe4", "space_group": "C2/m", "property": "plasma frequency and Fermi velocity", "method": {"name": "r²SCAN+rVV10", "program": "The DFT code and BoltzTraP2 26.3.1", "known_error": "In our tests on 28 metals, its plasma frequencies missed the measured ones by 13% in the median and were mostly too high, most of all in the magnets Fe and FeSn, at 1.7 and 2.6 times the measured."}, "notes": ["BoltzTraP2 interpolated the bands from 637 irreducible k-points. The sums over the Fermi surface are at 300 K, without spin–orbit coupling. The plasma frequency is Drude's, unscreened. All electrons are taken to have one mean free path λ, which isn't calculated. Correlations that make electrons heavier are left out."], "caution": "Some of these results are doubtful; see the notes after them.", "values": {"plasma_frequency_eV": 1.18, "rms_fermi_velocity_1e5_m_per_s": 3.91, "resistivity_times_mean_free_path_1e-16_ohm_m2": 144, "lowest_plasma_frequency_eV": 1.11, "highest_plasma_frequency_eV": 1.22, "resistivity_times_mean_free_path_along_best_axis_1e-16_ohm_m2": 135, "resistivity_times_mean_free_path_along_worst_axis_1e-16_ohm_m2": 161}, "structure": {"cell": {"a": 13.596, "b": 4.059, "c": 10.013, "beta": 120.19}, "sites": [["Sc", "4i", 0.1911, 0, 0.2891], ["Sc", "4i", 0.4105, 0, 0.0923], ["Ge", "2a", 0, 0, 0], ["Te", "4i", 0.1949, 0, 0.799], ["Te", "4i", 0.3987, 0, 0.5968]], "relaxed_in": "r²SCAN+rVV10", "starting_structure": "a calculated one from the Alexandria database"}, "ground_state": {"method": "r²SCAN+rVV10", "program": "dft", "energy_above_hull_meV_per_atom": 3, "magnetic_order": "none"}, "notes_on_the_results": {"notes": ["The plasma frequency is 1.22 eV at 24° from the normal to the ab plane, 1.20 along b and 1.11 at 24° from a, with a root mean square of 1.18.", "The resistivity times λ is 135 × 10⁻¹⁶ Ω m² along b, 138 at 25° from the normal to the ab plane and 161 at 25° from a, with a harmonic mean of 144.", "In this method it has few carriers, whose number rests on a slight overlap of the bands, so these figures are only rough.", "The remaining notes are on the crystal's structure and ground state.", "Spin–orbit coupling takes the ground state's density of states at the Fermi level from 0.09 to 0.12 per eV per atom."]}, "run_times": {"this_property": ["r²SCAN+rVV10 single point with band energies, 5 runs (9 atoms, 200 k-points): from 9 s (bands at 88 k-points) to 21 s (bands at 637 k-points) on 16 vCPUs (AMD EPYC), summing to 75 s.", "BoltzTraP2, band interpolation and Boltzmann transport, 3 runs (9 atoms, 5 bands): from 3 s (88 irreducible k-points) to 3 s (637 irreducible k-points) on 4 vCPUs (AMD EPYC), summing to 9 s.", "Together these used 21 vCPU-minutes."]}}